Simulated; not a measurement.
{"formula": "HfTi2Ni4As4", "space_group": "Pm", "property": "electric field gradients and quadrupole couplings", "method": {"name": "r²SCAN", "program": "our DFT code", "known_error": "In our tests on 74 crystals, 83 quadrupole couplings of various elements lay typically 10% from the measured ones, and within 25% four times in five, though small ones can be far off."}, "notes": ["The gradients are for atoms at rest. Vzz is the tensor's principal value of largest size. A coupling is the size of eQVzz/h, for the isotope's tabulated quadrupole moment Q (Stone, IAEA, INDC(NDS)-0833, 2021). A site's number counts its element's sites in the structure's order.", "Spin–orbit coupling is left out, which can move the gradients at and beside Hf. In our tests it moved some heavy elements' by next to nothing, and Bi's in Bi₂Se₃ by over half.", "The gradient at Ni1, Ni2, Ni3 and Ni4 is less sure than the known error says. In our repeats of gradients over 0.3 × 10²¹ V/m² that passed our other checks, our DFT code's and VASP's sizes differed by over a quarter at 17 of 48 sites of Ni and 12 of 44 of Ir, against 4% of all others."], "caution": "Some of these results are doubtful; see the notes after them.", "values": {"sites": {"Hf": {"Vzz_1e21_V_per_m2": -9.1, "asymmetry": 0.22, "isotope": "177Hf", "quadrupole_coupling_size_MHz": 742, "highest_NQR_line_MHz": 158}, "Ti1": {"Vzz_1e21_V_per_m2": -1.76, "asymmetry": 0.49, "isotope": "49Ti", "quadrupole_coupling_size_MHz": 10.5, "highest_NQR_line_MHz": 2.2}, "Ti2": {"Vzz_1e21_V_per_m2": -3.03, "asymmetry": 0.9, "isotope": "49Ti", "quadrupole_coupling_size_MHz": 18.1, "highest_NQR_line_MHz": 3.55}, "Ni1": {"Vzz_1e21_V_per_m2": -2.15, "asymmetry": 0.67, "isotope": "61Ni", "quadrupole_coupling_size_MHz": 8.42, "highest_NQR_line_MHz": 4.51}, "Ni2": {"Vzz_1e21_V_per_m2": -1.37, "asymmetry": 0.16, "isotope": "61Ni", "quadrupole_coupling_size_MHz": 5.36, "highest_NQR_line_MHz": 2.69}, "Ni3": {"Vzz_1e21_V_per_m2": 1.24, "asymmetry": 0.34, "isotope": "61Ni", "quadrupole_coupling_size_MHz": 4.87, "highest_NQR_line_MHz": 2.48}, "Ni4": {"Vzz_1e21_V_per_m2": 3.71, "asymmetry": 0.16, "isotope": "61Ni", "quadrupole_coupling_size_MHz": 14.5, "highest_NQR_line_MHz": 7.3}, "As1": {"Vzz_1e21_V_per_m2": -2.67, "asymmetry": 0.64, "Vzz_axis": "along b", "isotope": "75As", "quadrupole_coupling_size_MHz": 20.1, "highest_NQR_line_MHz": 10.7}, "As2": {"Vzz_1e21_V_per_m2": -14.3, "asymmetry": 0.3, "Vzz_axis": "towards a neighbouring Hf", "isotope": "75As", "quadrupole_coupling_size_MHz": 108, "highest_NQR_line_MHz": 54.8}, "As3": {"Vzz_1e21_V_per_m2": 10.5, "asymmetry": 0.16, "Vzz_axis": "towards a neighbouring Ni", "isotope": "75As", "quadrupole_coupling_size_MHz": 78.7, "highest_NQR_line_MHz": 39.5}, "As4": {"Vzz_1e21_V_per_m2": 4.56, "asymmetry": 0.31, "Vzz_axis": "at 55° to its shortest bond (to Ni)", "isotope": "75As", "quadrupole_coupling_size_MHz": 34.3, "highest_NQR_line_MHz": 17.4}}}, "structure": {"cell": {"a": 6.29, "b": 3.713, "c": 7.057, "beta": 90.11}, "sites": [["Hf", "1a", 0, 0, 0], ["Ti", "1a", 0.4915, 0, 0.1408], ["Ti", "1b", 0.5455, 0.5, 0.5109], ["Ni", "1a", 0.4069, 0, 0.7626], ["Ni", "1a", 0.8867, 0, 0.3773], ["Ni", "1b", 0.1713, 0.5, 0.2652], ["Ni", "1b", 0.662, 0.5, 0.882], ["As", "1a", 0.2604, 0, 0.4536], ["As", "1a", 0.782, 0, 0.69], ["As", "1b", 0.288, 0.5, 0.9329], ["As", "1b", 0.7769, 0.5, 0.204]], "relaxed_in": "r²SCAN", "starting_structure": "a calculated one from the Open Quantum Materials Database"}, "ground_state": {"method": "r²SCAN", "program": "our DFT code", "energy_above_hull_meV_per_atom": 20, "magnetic_order": "none"}, "repeats": [{"of": "a calculation of field gradients", "report": ["Electric field gradients at As, by VASP in r²SCAN, for the crystal at rest. Vzz is the tensor's principal value of largest size, in 10²¹ V/m², and η its asymmetry. C_Q is the size of eQVzz/h, for ⁷⁵As, which has spin 3/2 and Q = +311 mb. Every atom is held where it was in our DFT code's calculation of the field gradients.", "As1: Vzz = −2.60 along b and η = 0.72, so ⁷⁵As has C_Q = 19.6 MHz and its NQR line at 10.6 MHz.", "As2: Vzz = −14.0 towards a neighbouring Hf and η = 0.28, so ⁷⁵As has C_Q = 106 MHz and its NQR line at 53.5 MHz.", "As3: Vzz = +10.3 towards a neighbouring Ni and η = 0.14, so ⁷⁵As has C_Q = 77.1 MHz and its NQR line at 38.7 MHz.", "As4: Vzz = +4.51 at 55° to its shortest bond (to Ni) and η = 0.34, so ⁷⁵As has C_Q = 33.9 MHz and its NQR line at 17.3 MHz.", "Of these sites As2 counts, since its gradient is the largest.", "Vzz at other sites: Hf −8.92, Ti1 −1.83, Ti2 −3.06 (with η = 0.86, so of unsure sign), Ni1 −1.84, Ni2 −1.71, Ni3 +1.49, Ni4 +3.40.", "Spin–orbit coupling is left out, which can move the gradients at and beside Hf.", "In our tests in r²SCAN, gradients of over 10²¹ V/m² differed between the two codes by 2.5% in the median, and by 14% or more at one site in ten.", "The number of sites follows from the structure, which the repeat holds, so it isn't checked."]}], "notes_on_the_results": {"notes": ["By Löwdin's projections, As2's p orbital along the axis of Vzz holds 1.39 electrons, and the two across it 1.26 each on average; As3's p orbital along the axis of Vzz holds 1.26 electrons, and the two across it 1.34 each on average; As4's p orbital along the axis of Vzz holds 1.31 electrons, and the two across it 1.33 each on average. These counts move charge from anions to cations, so they compare only between sites with like neighbours, and to about 0.03 electron. In our tests an imbalance of under 0.2 electron followed the gradient poorly.", "At Hf, Ti1, Ti2, Ni1, Ni2, Ni3 and Ni4, a coarser mesh of k-points may change the gradient by up to a quarter, or by 0.04 × 10²¹ V/m² where it is small.", "Where the asymmetry is near 1, Vzz's sign and axis say little.", "The remaining notes are on the crystal's structure and ground state.", "The crystal lies 20 meV per atom above another structure of this formula, one from OQMD in space group Pm too but with its atoms arranged differently."]}, "run_times": {"this_property": ["Our DFT code, r²SCAN single point with electric field gradients, 2 runs (11 atoms): 26 s (512 k-points) and 43 s (1,080 k-points) on 16 vCPUs (AMD EPYC).", "Our DFT code, r²SCAN single point (11 atoms, 512 k-points): 34 s on 16 vCPUs (AMD EPYC).", "Together these used 27 vCPU-minutes."]}}